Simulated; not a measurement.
{"material": "amorphous Hf₈₀Zr₁₁Mg₉ oxynitride with 35% N", "nominal_atomic_percent": {"Hf": 30.47, "Mg": 3.43, "N": 21.67, "O": 40.24, "Zr": 4.19}, "how_its_cells_were_made": "The learned potential PET-MAD-S 1.6 cooled 6 melts of about 102 atoms (starting temperature 4200 to 4500 K) at 93 to 290 K/ps, with its pressure corrected to DFT's, to 45% of their starting temperature, and then to 300 K in a few ps. VASP, in r²SCAN+rVV10 without spin, then relaxed each glass's atoms and volume at 0 K. Springs kept the hot anions from pairing. So fast a quench leaves more disorder than a real glass has, and the composition may really crystallise or unmix.", "cell": "Number 4 of 6. One cell's values scatter about the glass's.", "atoms_in_the_cell": {"Hf": 31, "Mg": 4, "N": 22, "O": 41, "Zr": 4}, "structure": {"method": "A learned potential's quench, last relaxed in r²SCAN+rVV10 by our DFT code.", "cubic_cell_side_angstrom": 10.894, "positions_angstrom": {"Hf": [[4.89, 0.15, 3.91], [7.93, 6.15, 5.77], [5.46, 0.29, 8.1], [3.52, 2.45, 0.53], [5.78, 0.16, 0.37], [1.88, 0.42, 7.27], [3.93, 5.65, 9.97], [9.18, 0.81, 1.59], [8.67, 6.38, 9.87], [7.95, 10.69, 4.67], [0.64, 3.13, 6.76], [9.14, 0.64, 7.56], [3.04, 5.53, 2.47], [2.41, 10.29, 1.56], [2.06, 8.39, 4.29], [8.26, 7.96, 2.5], [7.13, 8.64, 7.48], [2.87, 5.58, 6.29], [8.89, 3.67, 8.14], [5.4, 7.72, 4.64], [0.41, 9.41, 9.84], [6.18, 5.57, 2.31], [6.44, 2.54, 2.47], [0.58, 7.07, 1.09], [0.32, 1.67, 10.14], [3.41, 8.51, 7.67], [0.43, 0.29, 4.31], [5.7, 3.03, 5.56], [9.04, 3.16, 4.63], [5.53, 8.18, 10.56], [8.38, 9.44, 10.26]], "Mg": [[0.82, 2.88, 2.34], [1.17, 4.81, 9.61], [3.99, 3.2, 8.19], [2.63, 2.64, 4.18]], "N": [[7.24, 7.69, 9.37], [7.18, 6.77, 3.81], [8.65, 7.99, 6.2], [9.92, 8.01, 10.45], [4.97, 1.55, 10.03], [4.21, 7.57, 9.19], [1.69, 6.92, 2.94], [6.26, 9.57, 4.27], [6.48, 10.14, 9.53], [2.03, 1.01, 0.23], [0.24, 0.41, 8.42], [4.61, 6.6, 3.1], [3.41, 7.52, 5.78], [5.53, 3.75, 1.02], [7.37, 1.38, 0.98], [1.53, 8.85, 0.48], [9.81, 10.57, 5.77], [9.92, 10.82, 10.78], [10.81, 3.38, 8.79], [6.86, 1.54, 4.33], [9.57, 2.47, 6.53], [10.26, 2.48, 0.95]], "O": [[3.51, 9.68, 3.45], [1.29, 8.69, 8.08], [1.7, 1.22, 3.02], [10.56, 5.56, 10.72], [9.61, 1.35, 3.62], [4.35, 9.65, 0.71], [4.8, 1.11, 2.11], [2.35, 5.93, 0.46], [0.17, 4.81, 2.23], [7.3, 10.77, 6.85], [2.45, 4.78, 4.35], [1.54, 9.92, 5.71], [8.77, 5.68, 7.91], [7.94, 6.22, 1.11], [10.04, 7.23, 2.56], [6.2, 7.0, 6.42], [5.21, 9.36, 7.02], [4.26, 4.22, 6.38], [8.79, 9.94, 2.92], [3.46, 10.57, 8.2], [2.76, 3.45, 2.15], [8.25, 4.27, 10.18], [0.89, 5.04, 6.32], [5.33, 4.41, 9.12], [0.17, 3.4, 4.36], [1.41, 1.57, 5.61], [5.48, 2.11, 7.35], [0.93, 9.69, 3.08], [8.14, 3.73, 2.69], [9.35, 5.2, 4.7], [2.6, 5.58, 8.31], [7.46, 4.0, 6.03], [2.88, 3.71, 10.07], [5.65, 4.03, 3.72], [2.31, 2.34, 7.73], [4.15, 1.66, 4.95], [5.25, 6.41, 0.51], [9.12, 9.53, 8.29], [7.97, 1.97, 8.78], [7.17, 9.02, 1.0], [0.47, 7.48, 5.26]], "Zr": [[6.44, 3.11, 10.16], [0.37, 5.61, 4.19], [9.44, 4.34, 1.15], [10.47, 8.78, 6.58]]}}, "density": {"method": "The volume that VASP's r²SCAN+rVV10 gave after the learned potential's quench.", "known_error": "It was 4% from the measured density (root mean square) in 45 oxide glasses and dense films.", "g_per_cm3": 8.94}, "thermal_conductivity": {"method": "Calculated by the harmonic theory of Allen and Feldman, in r²SCAN+rVV10 without spin, by our plane-wave PAW DFT code. That relaxed the cell's atoms again at its volume, to 0.003 eV/Å, and found its force constants by perturbation theory, at 500 eV and Γ. They were interpolated to 4×4×4 wavevectors, with the long-ranged forces of the Born charges. A mode's diffusivity sums its couplings to the others by the heat flux, and we gave that sum's delta function a Gaussian's standard deviation of 1.1 meV, which is four spacings of the lower half of the modes. The modes have Bose–Einstein statistics, and the structure is frozen at every temperature. Anharmonicity, the long free paths of sound waves, any electrons' heat and a film's interfaces are left out.", "known_error": "It usually reads low, and it failed its check on films. For about 55 bulk oxide glasses at room temperature, it gave a median 0.8 of the measured value, and 0.65 to 1.1 for eight in ten. About a quarter of those were measured as diffusivities, which we multiplied by our own heat capacities. For 19 oxide and nitride films the median was 0.8 too, but that range was 0.5 to 1.6, and it predicted the changes between one laboratory's films no better than assuming none. In–Zn and In–Ga–Zn oxides read 0.45 to 0.75, and no oxide of Hf or Zr could be checked. Other temperatures are nearly unchecked, and the cold values can be much lower still, as Si₃N₄'s was at 100 K.", "at_300_k_w_per_m_k": 0.812, "along_x_y_and_z_at_300_k_w_per_m_k": [0.784, 0.882, 0.77], "by_temperature_w_per_m_k": {"100 K": 0.42, "150 K": 0.566, "200 K": 0.676, "250 K": 0.755, "300 K": 0.812, "400 K": 0.883, "500 K": 0.922, "600 K": 0.946}}, "dielectric_response": {"method": "Perturbation theory in r²SCAN+rVV10 by our DFT code, on a shifted 2×2×2 mesh, with the ions' part from the harmonic modes at Γ. One soft mode can dominate that part in a cell.", "known_error": "These weren't themselves checked against measurements. In 356 oxide cells both constants were a median 2% above those of a method in VASP, whose static constant erred by about 25% against measured oxides. That one was 1.6 to 1.8 times too high for five of nine films with much La or Zr, and only 0.4 to 0.6 of the four highest measured constants, those of Nb₂O₅, SrTa₂O₆, LaLuO₃ and a bismuth borate.", "electronic_dielectric_constant": 5.36, "static_dielectric_constant": 22.9, "mean_born_charges_e": {"Hf": 4.81, "Mg": 2.3, "N": -3.23, "O": -2.63, "Zr": 5.08}}, "notes_on_the_results": {"remarks": ["1 of the 6 melts showed Bragg peaks at first, and ended amorphous only when cooled again, faster."]}, "run_times": ["r²SCAN+rVV10 relaxation, perturbation theory with a field and Allen–Feldman sums in our DFT code (102 atoms): 829 s on 16 vCPUs (AMD EPYC)."]}